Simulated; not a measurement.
{"formula": "PuSb2", "space_group": "Cmce", "property": "surface energy and work function", "of": {"face": "(0 0 1)", "termination": "Sb, with Pu at 0.77 Å beneath it as cut"}, "method": {"name": "r²SCAN+rVV10 on a slab", "program": "dft", "known_error": "In our r²SCAN tests on four faces of Fe and Ni, work functions were 0.25 to 1.0 eV too low, and Fe's mean surface energy matched measurement; other magnets' are untested."}, "notes": ["The slab was started in the crystal's magnetic order, and no other was tried at the face.", "Its f electrons can settle in other orbitals than the crystal's, which isn't checked directly. In our tests that moved a metal's surface energy by about 0.1 J/m², and made an oxide's far too high.", "The surface stress is rough: in our test on one face of a metal, it went from 0.8 to 1.9 N/m with the mesh and the thickness.", "The moments are sizes, for each element's outermost atoms, however deep those lie. Each is within a sphere whose radius is about 0.4 of its atom's shortest bond, so a change in that bond at the face changes the value by that alone.", "The cut breaks 10.6 Pu–Sb (3.34 Å) and 5.3 Sb–Sb (2.87 Å) bonds per nm², for the two new faces together.", "The slab is bare and stoichiometric. A learned potential (PET-OMat) chose its cut and starting positions, from which r²SCAN+rVV10 relaxed it. A reconstruction may have been missed, and no other thickness was tried.", "The values leave out spin–orbit coupling.", "The remaining notes are on the crystal's structure and ground state.", "A partly filled 5f shell has several states in r²SCAN, and a calculation can end in one that is up to 0.1 eV per atom above the lowest, with another gap and another ranking of the magnetic orders. In our tests, r²SCAN's volumes for metals with moments on plutonium ran from 6% too small to 10% too large.", "The ground state's moments on plutonium are the spins alone, without the orbital moments that spin–orbit coupling brings. The real moments on plutonium, and their order, may be quite different, and in many such metals they vanish.", "DFT can miss strong correlation in the 5f bands of plutonium, so the real states at the Fermi level may be quite different.", "r²SCAN+rVV10 can give a metal moments that are too large, or that the real one lacks, and can choose the wrong order."], "structure": {"cell": {"a": 6.202, "b": 6.107, "c": 17.607}, "sites": [["Pu", "8f", 0, 0.1389, 0.1087], ["Sb", "8e", 0.25, 0.3796, 0.25], ["Sb", "8f", 0, 0.1424, 0.4351]], "relaxed_in": "r²SCAN+rVV10", "starting_structure": "a calculated one from the Materials Project", "slab": {"atoms": 24, "thickness_A": 17.6, "surface_cell": {"a": 6.11, "b": 6.2, "gamma": 90.0}}}, "values": {"surface_energy_J_per_m2": 0.87, "work_function_eV": 4.68, "tensile_surface_stress_averaged_over_directions_N_per_m": 1.2, "outer_atoms_move_out_from_slab_middle_A": {"Sb": -0.1}, "moment_within_spheres_of_topmost_atoms_μB": {"Pu": 4.92}, "their_moment_within_spheres_in_the_crystal_μB": {"Pu": 4.95}}, "ground_state": {"method": "r²SCAN+rVV10", "program": "dft", "energy_above_hull_meV_per_atom": 0, "magnetic_order": "antiferromagnetic"}, "run_times": {"this_property": ["The learned potential PET-OMat, first guess at the structure, which DFT may not use (24 atoms): 9 s on 4 vCPUs (AMD EPYC).", "The learned potential PET-OMat, screening and relaxations of candidate slabs, 3 runs (at most 96 atoms): from 66 s (1 face) to 6.2 min (14 faces) on 16 vCPUs, summing to 8.4 min.", "r²SCAN+rVV10 relaxation in a fixed cell (24 atoms, 36 k-points, spin-polarised, cell with vacuum, 4 steps): 9.4 min on 16 vCPUs (Intel Xeon).", "r²SCAN+rVV10 single point, 2 runs (24 atoms, spin-polarised): 6.6 min (324 k-points) and 7.9 min (81 k-points, cell with vacuum) on 16 vCPUs (Intel Xeon).", "r²SCAN+rVV10 relaxation in a fixed cell, with its SCF unconverged, 8 runs (72 atoms, spin-polarised, cell with vacuum): from 32 min (15 k-points) to 2.3 h (10 k-points) on 32 vCPUs (Intel Xeon), summing to 9.5 h.", "r²SCAN+rVV10 relaxation in a fixed cell, out of memory, 4 runs (72 atoms, spin-polarised, cell with vacuum): from 7 s to 8 s (both of those: 10 k-points) on 32 vCPUs (Intel Xeon), summing to 31 s.", "Together these used 314 vCPU-hours.", "These runs were for 5 cuts of its faces together."]}}